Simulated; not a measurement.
{"formula": "ScMg2SnC", "space_group": "P4/mmm", "property": "orbital make-up of the electronic states", "method": {"name": "r²SCAN, with Löwdin's projections of the states", "program": "our DFT code", "known_error": "In our tests on 61 crystals, our DFT code and VASP agreed within 0.05 eV on a centre and 1 point on a share nine times in ten, but another choice of orbitals often changes a share by 10 to 60% of itself, and typically moves a centre by 0.1 eV, or by 0.3 for an early metal's d and 0.7 for a metal's p."}, "notes": ["Our DFT code projects the states on free atoms' orbitals, made orthogonal by Löwdin's method, and our own script averages over energy, so counts and shares are approximate.", "A shell's centre is the mean energy of the middle 80% of its filled states, over all its element's atoms, and its marks are the means around their 10% and 90% points. Its count includes its share of the bonds, so a formally empty shell has one too.", "Energies are from the Fermi level, and states are counted down to −17 eV. A shell may have gaps between its marks, so its centre is a mean and needn't be a level. Weight in a distant band can pull a mark far out, and the centre too.", "Densities of states are of both spins, and are converged to about 5%, except beside narrow peaks and in dips. Those at the Fermi level are averaged over about 0.1 eV, so beside a steep edge they take in its tail.", "The rest of the states lies in shells that aren't named, such as most elements' outer s, or in no orbital, as between the atoms. Most metals' empty p shells aren't projected on, so their neighbours' counts and shares take in part of that weight.", "The d shell of Sc is wide enough to take in part of the neighbours' states, so its weight in the filled states and at the Fermi level can be too high.", "These states are calculated without spin–orbit coupling, which would split Sn 5p."], "values": {"filled_shells": {"Sc 3d": {"electrons_per_atom": 1.9, "centre_eV": -2.04, "lower_mark_eV": null, "upper_mark_eV": -0.4}, "Sn 5s": {"electrons_per_atom": 1.6, "centre_eV": -7.41, "lower_mark_eV": -8.0, "upper_mark_eV": -4.0}, "Sn 5p": {"electrons_per_atom": 3.7, "centre_eV": -2.08, "lower_mark_eV": -4.2, "upper_mark_eV": -0.4}, "C 2p": {"electrons_per_atom": 4.0, "centre_eV": -2.26, "lower_mark_eV": -4.1, "upper_mark_eV": -0.6}}, "states_at_the_fermi_level_per_eV_per_atom": 0.46, "mean_states_per_eV_per_atom_in_ranges_from_the_fermi_level": {"−1.5 to 0 eV": 0.52, "−0.3 to 0 eV": 0.47, "0 to 0.3 eV": 0.47, "0 to 1.5 eV": 0.18}, "shares_at_the_fermi_level_percent": {"Sn 5p": 43, "C 2p": 30, "Sc 3d": 18, "Sn 5s": 1, "the rest": 8}, "states_at_the_fermi_level_per_eV_per_atom_of_its_element": {"Sc 3d": 0.42, "Sn 5s": 0.014, "Sn 5p": 1.0, "C 2p": 0.7}}, "structure": {"cell": {"a": 4.428, "c": 4.535}, "sites": [["Sc", "1a", 0, 0, 0], ["Mg", "2e", 0, 0.5, 0.5], ["Sn", "1c", 0.5, 0.5, 0], ["C", "1b", 0, 0, 0.5]], "relaxed_in": "r²SCAN", "starting_structure": "a calculated one from the Alexandria database"}, "ground_state": {"method": "r²SCAN", "program": "our DFT code", "energy_above_hull_meV_per_atom": 98, "magnetic_order": "none"}, "notes_on_the_results": {"notes": ["Part of Sc 3d lies far down, among the s bands, which pull its lower mark down to −6.5 eV, so that isn't given as a value.", "Within 1.5 eV of the Fermi level the density of states, per eV and atom and averaged over about 0.1 eV, is highest (0.66) at −1.45 eV. Within 1.5 eV of the Fermi level it is lowest (0.064) at +0.80 eV."]}, "run_times": {"this_property": ["Our DFT code, r²SCAN single point with density of states (5 atoms, 8×8×8 k-mesh, 15×15×15 k-mesh for the density of states): 34 s on 4 vCPUs (Intel Xeon)."]}}